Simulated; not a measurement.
{"material": "amorphous SiO₂/largely crystalline HfO₂ with an oxide layer of 75% P and 25% Ba", "family": "dipole layers between amorphous silica and largely crystalline hafnia", "design": {"dopant": "P", "codopant": "Ba", "share": 25}, "added_cations_1e14_per_cm2": {"Ba": 1.81, "P": 5.44}, "method": "Learned potentials made this structure. NEP89 quenched the two films, and PET-MAD relaxed them, and then, with every mass set to 25 u, melted the middle of the stack at 5000 K, held it at 3200 K for 4.5 ps, cooled it to 1400 K in 9 ps and then to 100 K, and relaxed it. r²SCAN at 500 eV (PAW, Γ point, dipole correction) then relaxed it for up to 12 steps, towards 0.12 eV/Å. Atoms tagged 0 stayed where the potentials put them, and those tagged 2 moved as one body. The undoped stacks' and crystalline oxides' values were calculated beforehand in the DFT code, with the same PAW files. A threshold shift is the vacuum step of a blank, which is the same stack with a layer of HfO₂, less this stack's. In trials with P alone, no chain of bonds joined the silica to the hafnia in 3 of 16 cells. The shift of such a cell is that of two separate faces with the oxide between them, and not of a bonded gate stack.", "check_against_measurements": "This method missed its check: for six elements, differences between mean shifts were 0.32 V off, where 0.25 was allowed and predicting no change gives 0.44. That supports a large change's direction, and not its size. The other quantities are unchecked. No measured shift was compared for Ba. No measured shift was compared for P.", "limits": "There is no silicon channel, gate metal or fixed charge, and the layer was put at the interface by hand. The potentials have no explicit long-range electrostatics. PET-MAD's energies favour large dipoles more than r²SCAN's do, so it probably exaggerates differences between layers. The slab's free faces can set its gap. The melt's height is fixed by an assumed volume for each oxide, which the added thickness mostly repeats.", "note": "This is one small glass. Its step scatters from glass to glass by 0.6 to 1.2 V, depending on the layer, so only the mean of many is a prediction. A state's shares are as the DFT code divides it among the atoms, and another division would give other shares.", "zero_of_the_shifts": "The blank only adds HfO₂ to HfO₂, which should shift nothing, yet its vacuum step lies 0.26 ± 0.05 V from that of the stack with no layer, for an unknown cause. So the zero of these shifts is unsure by about that much, and those from the blank were mostly more negative than the measured ones.", "threshold_shift_of_all_cells_V": {"mean": -0.817, "standard_error": 0.097, "cells": 127, "mean_from_the_stack_with_no_layer": -0.553}, "r2SCAN": {"vacuum_step_hafnia_less_silica_eV": -0.238, "slab_gap_eV": 3.946, "highest_filled_state_shares": {"O": 0.93, "Si": 0.05, "Hf": 0.0, "P": 0.0, "Ba": 0.01}, "lowest_empty_state_shares": {"O": 0.4, "Si": 0.0, "Hf": 0.59, "P": 0.0, "Ba": 0.0}, "threshold_shift_V": -1.389, "largest_force_left_eV_per_angstrom": 0.064, "dopants": {"Ba": {"effective_coordination_number": 4.78, "oxygen_bond_angstrom": 2.61, "share_of_its_oxygens_on_Si": 0.25, "share_of_its_oxygens_on_Hf": 0.12}, "P": {"effective_coordination_number": 3.89, "oxygen_bond_angstrom": 1.537, "share_of_its_oxygens_on_Si": 0.26, "share_of_its_oxygens_on_Hf": 0.48}}, "Si_O_Si_bridges": 44, "oxygens_on_one_Si": 8, "O_O_bonds": 0}, "structure_from_the_learned_potentials": {"cell_angstrom": [10.5, 10.5, 30.0], "elements": "O O O Si O Si Si Si O O O O O O Si O Si Si O O O O O O Si O Si O O Si Si Si O Si O O O Si Si O O O O O O O O Si O O O Si O Si O O O O O O Si O Si O Si O Si O Si O Si O O O O O O O Hf O O O O O O Hf Hf Hf O Hf O Hf O O Hf O O O O O O O O O O Hf O O Hf O O O O Hf O Hf Hf O O O O Hf O Hf O O Hf O O O Hf Hf O O Hf Hf Hf Hf O Hf Hf O O Hf O O O P O O O O Ba O P O P O P O P O O O O P O Ba O", "tags": "1010001111111110011110001100010101011111001110111010111000000010011100001121121121221222111112221212112112221122111122222121122111112122222122211111111111111111111111111", "positions_angstrom": [[2.648, 7.704, 11.747], [4.009, 0.845, 5.739], [2.8, 1.61, 12.778], [4.506, 9.771, 5.854], [3.148, 3.468, 6.206], [2.521, 4.906, 6.803], [3.298, 4.849, 9.777], [9.245, 2.988, 9.236], [4.341, 7.129, 13.743], [9.836, 5.382, 11.399], [0.336, 1.067, 13.608], [9.124, 9.598, 14.27], [1.846, 5.093, 10.5], [8.632, 7.227, 12.991], [7.515, 9.78, 10.729], [4.399, 2.02, 8.099], [7.486, 9.611, 6.045], [4.489, 2.091, 9.684], [3.988, 9.714, 12.727], [4.121, 0.846, 10.601], [7.37, 9.324, 12.28], [7.993, 0.663, 5.904], [10.472, 0.589, 6.289], [8.596, 8.468, 5.631], [4.07, 8.059, 12.525], [7.246, 6.291, 10.792], [9.773, 7.464, 6.187], [3.448, 8.718, 5.143], [9.188, 4.302, 8.316], [3.238, 0.338, 11.847], [3.411, 1.947, 6.802], [8.353, 5.896, 11.998], [0.634, 7.739, 5.298], [1.456, 2.234, 13.422], [2.069, 1.305, 7.46], [1.925, 10.194, 11.138], [0.685, 8.949, 12.968], [8.001, 8.607, 13.611], [0.546, 4.304, 11.139], [8.17, 3.21, 10.457], [2.666, 6.396, 6.095], [0.243, 10.16, 8.684], [8.69, 9.018, 9.898], [3.562, 3.301, 10.166], [0.909, 3.505, 12.548], [9.349, 5.873, 6.114], [6.166, 9.75, 9.818], [1.412, 8.699, 11.532], [0.515, 8.106, 10.318], [8.902, 1.745, 8.182], [7.883, 0.876, 10.866], [9.834, 4.478, 6.828], [4.624, 5.573, 10.387], [0.18, 10.001, 14.087], [0.141, 3.106, 10.065], [1.863, 9.152, 6.983], [10.144, 7.732, 7.764], [6.03, 9.548, 5.272], [9.42, 3.087, 6.023], [0.948, 4.583, 6.977], [9.185, 1.55, 6.582], [3.348, 5.159, 8.16], [5.737, 6.772, 10.319], [7.209, 9.273, 7.608], [2.166, 7.961, 5.869], [6.471, 2.481, 12.301], [10.106, 8.723, 9.124], [7.778, 4.814, 12.987], [1.078, 0.036, 7.344], [4.611, 9.432, 7.452], [5.838, 8.989, 8.406], [5.655, 7.423, 8.795], [0.083, 9.416, 19.639], [8.254, 2.174, 18.76], [1.736, 4.315, 24.805], [1.796, 2.805, 14.942], [5.602, 7.904, 17.122], [4.175, 0.806, 24.855], [9.781, 0.752, 19.49], [5.764, 4.191, 21.256], [1.771, 2.569, 22.848], [0.647, 0.797, 21.248], [1.735, 0.815, 24.801], [6.988, 7.81, 24.806], [3.026, 4.266, 20.948], [5.613, 4.309, 23.332], [0.364, 4.312, 23.329], [8.281, 6.058, 24.429], [8.305, 4.204, 20.84], [7.125, 2.503, 20.793], [2.442, 9.813, 17.653], [2.019, 6.084, 20.645], [6.686, 6.068, 15.712], [4.178, 4.308, 24.856], [5.612, 0.808, 23.333], [9.425, 0.811, 24.857], [8.168, 9.882, 18.9], [1.773, 9.56, 22.847], [0.293, 8.466, 17.334], [9.428, 4.31, 24.855], [1.081, 5.472, 18.769], [5.223, 9.654, 19.233], [9.744, 2.563, 23.039], [5.984, 1.243, 17.768], [8.992, 6.133, 19.272], [8.279, 9.558, 24.431], [9.749, 9.563, 23.042], [4.496, 2.558, 23.042], [6.936, 9.731, 20.586], [0.525, 4.587, 21.163], [7.023, 6.061, 22.846], [9.747, 6.061, 23.036], [5.81, 7.835, 21.085], [4.603, 4.363, 19.633], [6.082, 6.018, 19.297], [9.854, 4.301, 19.572], [8.278, 2.56, 24.432], [4.497, 9.557, 23.039], [7.024, 9.555, 22.848], [6.987, 4.312, 24.802], [1.737, 7.809, 24.799], [4.011, 0.667, 18.424], [1.774, 6.057, 22.843], [9.203, 8.138, 18.684], [0.479, 2.527, 19.498], [4.498, 6.058, 23.039], [0.362, 0.814, 23.332], [3.201, 1.614, 16.696], [2.883, 0.487, 20.144], [0.733, 7.599, 21.252], [1.696, 9.401, 20.789], [2.093, 2.37, 20.672], [9.429, 7.808, 24.852], [8.364, 0.868, 20.977], [0.364, 7.809, 23.327], [5.616, 7.807, 23.332], [3.028, 6.057, 24.428], [3.027, 2.56, 24.43], [4.177, 7.807, 24.856], [7.435, 6.201, 20.732], [3.029, 9.557, 24.43], [7.021, 2.558, 22.849], [6.984, 0.809, 24.802], [4.827, 7.636, 19.2], [2.129, 3.786, 17.241], [5.229, 7.85, 11.38], [1.076, 9.892, 15.466], [6.959, 2.422, 17.828], [10.145, 4.073, 17.481], [6.091, 2.306, 9.814], [3.718, 2.551, 19.226], [3.082, 8.003, 20.332], [8.889, 4.812, 15.269], [0.923, 5.763, 16.142], [0.962, 4.872, 17.313], [4.055, 3.742, 15.638], [1.01, 9.793, 17.052], [6.281, 3.348, 18.914], [6.771, 7.491, 16.218], [8.098, 7.679, 17.011], [7.091, 2.223, 11.003], [6.95, 8.398, 14.88], [0.19, 0.494, 17.544], [5.829, 0.94, 21.181], [7.339, 3.061, 16.552], [2.888, 2.958, 16.083], [8.24, 8.051, 20.605], [5.282, 4.84, 13.719], [3.564, 5.983, 19.108]]}, "structure_after_r2SCAN": {"cell_angstrom": [10.5, 10.5, 30.0], "elements": "O O O Si O Si Si Si O O O O O O Si O Si Si O O O O O O Si O Si O O Si Si Si O Si O O O Si Si O O O O O O O O Si O O O Si O Si O O O O O O Si O Si O Si O Si O Si O Si O O O O O O O Hf O O O O O O Hf Hf Hf O Hf O Hf O O Hf O O O O O O O O O O Hf O O Hf O O O O Hf O Hf Hf O O O O Hf O Hf O O Hf O O O Hf Hf O O Hf Hf Hf Hf O Hf Hf O O Hf O O O P O O O O Ba O P O P O P O P O O O O P O Ba O", "tags": "1010001111111110011110001100010101011111001110111010111000000010011100001121121121221222111112221212112112221122111122222121122111112122222122211111111111111111111111111", "positions_angstrom": [[2.864, 7.585, 11.457], [4.009, 0.845, 5.739], [2.811, 1.462, 12.587], [4.506, 9.771, 5.854], [3.148, 3.468, 6.206], [2.521, 4.906, 6.803], [3.368, 4.81, 9.763], [9.292, 2.969, 9.202], [4.215, 7.01, 13.695], [9.899, 5.265, 11.237], [0.333, 0.782, 13.24], [9.257, 9.314, 14.132], [1.923, 5.024, 10.49], [8.702, 7.117, 12.692], [7.581, 9.748, 10.659], [4.399, 2.02, 8.099], [7.486, 9.611, 6.045], [4.579, 2.074, 9.669], [4.074, 9.587, 12.592], [4.241, 0.783, 10.519], [7.458, 9.327, 12.197], [7.993, 0.663, 5.904], [10.472, 0.589, 6.289], [8.596, 8.468, 5.631], [4.162, 7.93, 12.45], [7.39, 6.21, 10.469], [9.773, 7.464, 6.187], [3.448, 8.718, 5.143], [9.188, 4.302, 8.316], [3.327, 0.2, 11.701], [3.411, 1.947, 6.802], [8.395, 5.797, 11.734], [0.634, 7.739, 5.298], [1.409, 1.996, 13.175], [2.069, 1.305, 7.46], [2.064, 10.032, 10.932], [0.756, 8.678, 12.675], [8.089, 8.446, 13.399], [0.61, 4.201, 11.023], [8.273, 3.156, 10.467], [2.666, 6.396, 6.095], [0.243, 10.16, 8.684], [8.749, 8.948, 9.873], [3.662, 3.274, 10.191], [0.879, 3.327, 12.393], [9.349, 5.873, 6.114], [6.189, 9.711, 9.82], [1.577, 8.521, 11.298], [0.645, 7.959, 10.114], [8.902, 1.745, 8.182], [7.98, 0.83, 10.727], [9.834, 4.478, 6.828], [4.715, 5.515, 10.332], [0.275, 9.732, 13.789], [0.25, 3.039, 9.903], [1.863, 9.152, 6.983], [10.144, 7.732, 7.764], [6.03, 9.548, 5.272], [9.42, 3.087, 6.023], [0.948, 4.583, 6.977], [9.185, 1.55, 6.582], [3.348, 5.159, 8.16], [5.844, 6.696, 10.252], [7.209, 9.273, 7.608], [2.166, 7.961, 5.869], [6.534, 2.314, 12.243], [10.149, 8.697, 9.09], [7.698, 4.744, 12.662], [1.078, 0.036, 7.344], [4.611, 9.432, 7.452], [5.838, 8.989, 8.406], [5.655, 7.423, 8.795], [0.133, 9.117, 19.092], [8.312, 1.834, 18.144], [1.815, 4.0, 24.19], [1.668, 2.489, 14.714], [5.605, 7.624, 16.666], [4.254, 0.491, 24.24], [9.854, 0.452, 18.917], [5.866, 3.905, 20.636], [1.85, 2.254, 22.234], [0.723, 0.494, 20.64], [1.814, 0.5, 24.187], [7.066, 7.495, 24.191], [3.126, 3.973, 20.365], [5.691, 3.994, 22.717], [0.443, 3.997, 22.715], [8.359, 5.744, 23.815], [8.4, 3.855, 20.241], [7.19, 2.183, 20.176], [2.522, 9.414, 17.297], [2.112, 5.788, 20.064], [6.646, 5.773, 15.284], [4.256, 3.993, 24.241], [5.691, 0.493, 22.718], [9.504, 0.496, 24.243], [8.243, 9.542, 18.324], [1.852, 9.245, 22.233], [0.37, 8.135, 16.79], [9.507, 3.995, 24.24], [1.124, 5.27, 18.2], [5.318, 9.327, 18.714], [9.822, 2.248, 22.425], [6.04, 0.919, 17.192], [9.041, 5.792, 18.695], [8.358, 9.243, 23.816], [9.828, 9.248, 22.427], [4.574, 2.243, 22.427], [7.029, 9.404, 20.003], [0.63, 4.248, 20.563], [7.101, 5.746, 22.232], [9.826, 5.746, 22.421], [5.888, 7.488, 20.508], [4.675, 4.061, 19.027], [6.141, 5.702, 18.69], [9.947, 3.991, 18.996], [8.356, 2.245, 23.818], [4.576, 9.242, 22.425], [7.102, 9.24, 22.234], [7.066, 3.997, 24.188], [1.816, 7.494, 24.184], [4.119, 0.339, 17.958], [1.852, 5.742, 22.228], [9.293, 7.807, 18.174], [0.558, 2.217, 18.904], [4.576, 5.743, 22.424], [0.44, 0.499, 22.717], [3.158, 1.254, 16.312], [3.0, 0.198, 19.669], [0.797, 7.285, 20.63], [1.782, 9.098, 20.186], [2.169, 2.089, 20.096], [9.508, 7.493, 24.237], [8.431, 0.56, 20.39], [0.443, 7.494, 22.712], [5.694, 7.492, 22.718], [3.107, 5.742, 23.813], [3.106, 2.245, 23.816], [4.256, 7.492, 24.241], [7.485, 5.839, 20.129], [3.107, 9.242, 23.815], [7.1, 2.244, 22.235], [7.063, 0.494, 24.188], [4.876, 7.32, 18.665], [2.298, 3.57, 16.831], [5.475, 7.651, 11.479], [1.323, 9.614, 15.039], [7.021, 2.093, 17.222], [10.291, 3.78, 16.91], [6.185, 2.308, 9.747], [3.821, 2.232, 18.695], [3.168, 7.682, 19.818], [8.909, 4.581, 14.863], [1.084, 5.456, 15.566], [1.086, 4.617, 16.771], [4.067, 3.262, 15.096], [1.135, 9.449, 16.602], [6.358, 3.057, 18.277], [6.776, 7.183, 15.801], [8.122, 7.308, 16.552], [7.178, 2.153, 10.944], [6.947, 8.15, 14.531], [0.304, 0.164, 17.026], [5.894, 0.64, 20.555], [7.4, 2.706, 15.931], [2.896, 2.602, 15.698], [8.303, 7.706, 20.037], [5.193, 4.701, 13.386], [3.62, 5.679, 18.522]]}, "run_times": ["melt and quench of 2 cells with the learned potential PET-MAD, 64 runs (169 atoms): 2,009 to 7,471 s each on 4 vCPUs (AMD EPYC, Intel Xeon).", "r²SCAN relaxation, 128 runs (169 atoms): 152 to 1,384 s each on 16 vCPUs (AMD EPYC, Intel Xeon).", "HSE06 single point, 4 runs (169 atoms): 619 to 763 s each on 16 vCPUs (AMD EPYC)."]}